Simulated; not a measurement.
{"formula": "Rb2S3", "space_group": "Cmc2_1", "property": "surface energy and band edges", "of": {"face": "(1 1 1)", "terminations": ["half a plane of Rb, with S at 0.11 Å beneath it as cut", "half a plane of Rb, with Rb at 0.92 Å and S at 1.66 Å beneath it as cut"]}, "method": {"name": "r²SCAN+rVV10 on a slab", "program": "dft"}, "notes": ["The cut leaves half of one plane on each side, and a face that ends in a whole plane can have very different values.", "The cut breaks 17.7 Rb–S (3.30 to 4.08 Å) bonds per nm², for the two new faces together.", "The slab's two sides differ, so its energy and stress are their means, and any pair of numbers is in the order of the terminations.", "The slab is bare and stoichiometric. A learned potential (PET-OMat) chose its cut.", "The remaining notes are on the crystal's structure and ground state.", "The gap in r²SCAN+rVV10 is typically 20 to 30% too narrow, by our tests."], "caution": "Some of these results are doubtful; see the notes after them.", "values": {"mean_surface_energy_J_per_m2": null, "ionisation_energy_eV": null, "electron_affinity_eV": null}, "structure": {"cell": {"a": 7.449, "b": 10.387, "c": 7.616}, "sites": [["Rb", "4a", 0, 0.0733, 0], ["Rb", "4a", 0, 0.3957, 0.2258], ["S", "4a", 0, 0.2949, 0.6869], ["S", "8b", 0.2248, 0.3383, 0.8406]], "relaxed_in": "r²SCAN+rVV10", "starting_structure": "a measured one from the Crystallography Open Database", "slab": {"atoms": 100, "thickness_A": 23.7, "surface_cell": {"a": 9.94, "b": 12.78, "gamma": 101.9}}}, "ground_state": {"method": "r²SCAN+rVV10", "program": "dft", "energy_above_hull_meV_per_atom": 0, "magnetic_order": "none"}, "notes_on_the_results": {"notes": ["As cut, the slab has an electric field inside, from a polar cut or from charge that passes between its sides, and it wasn't relaxed. Another termination of this face needn't have one. Such a field tilts a slab's levels, and makes its energy depend on its thickness. So its figures are unreliable, and none is given as a value.", "The remaining notes are on the crystal's structure and ground state.", "Learned potentials relaxed some other structures of this formula and put them higher, and DFT didn't calculate them, so one may still be lower."], "on_the_method": {"known_error": "None applies, since it gives no value."}}, "run_times": {"this_property": ["The learned potential PET-OMat, first guess at the structure, which DFT may not use (10 atoms): 10 s on 4 vCPUs (AMD EPYC).", "The learned potential PET-OMat, screening and relaxations of candidate slabs, 5 runs (at most 128 atoms): from 50 s (1 face) to 4.0 min (15 faces) on 16 vCPUs (Intel Xeon), summing to 8.6 min.", "r²SCAN+rVV10 single point, 17 runs: from 7 s (20 atoms, 32 k-points) to 12 min (100 atoms, 30 k-points, cell with vacuum) on 16 vCPUs, summing to 28 min.", "r²SCAN+rVV10 single point, 5 runs: from 9 s (10 atoms, 45 k-points) to 37 s (30 atoms, 4 k-points, cell with vacuum) on 4 vCPUs (Intel Xeon), summing to 1.9 min.", "r²SCAN+rVV10 single point (20 atoms, 405 k-points): 4 s on one H100 GPU.", "r²SCAN+rVV10 single point, 4 runs: from 7 s (10 atoms, 48 k-points) to 34 s (30 atoms, 12 k-points, cell with vacuum) on 4 vCPUs, summing to 63 s.", "r²SCAN+rVV10 relaxation in a fixed cell (30 atoms, 9 k-points, cell with vacuum, 5 steps): 48 s on 4 vCPUs (AMD EPYC 9R45).", "r²SCAN+rVV10 relaxation in a fixed cell, 5 runs (9 k-points, cell with vacuum): from 14 s (40 atoms, 4 steps) to 29 s (30 atoms, 6 steps) on 16 vCPUs, summing to 2.0 min.", "r²SCAN+rVV10 single point with band energies, 3 runs (40 atoms, bands at 16 k-points, cell with vacuum): from 35 s (9 k-points) to 60 s (12 k-points) on 16 vCPUs, summing to 2.3 min.", "r²SCAN+rVV10 single point with band energies, 2 runs (10 atoms, bands at 1 k-point): 8 s (36 k-points) and 9 s (45 k-points) on 4 vCPUs (Intel Xeon).", "HSE06 single point with band energies (10 atoms, 45 k-points, bands at 3 k-points): 19 s on 16 vCPUs (Intel Xeon).", "HSE06 single point, 3 runs (30 atoms, 4 k-points, cell with vacuum): 39 to 66 s each on 16 vCPUs, summing to 2.4 min.", "Together these used 12 vCPU-hours and 4 s of an H100.", "These runs were for 8 cuts of its faces together."]}}